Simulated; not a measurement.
{"formula": "SrIr2Ge2", "space_group": "I4/mmm", "property": "Seebeck coefficient against doping and temperature", "of": {"carriers": "electrons"}, "method": {"name": "Boltzmann equation at a constant relaxation time, on HSE06's bands with spin–orbit coupling, as our own script fitted them to its levels and r²SCAN's", "program": "The DFT code and BoltzTraP2 26.3.1", "known_error": "In our tests on five undoped semimetals at 300 K, it had the wrong sign in two, and missed the measured coefficients by 8 to 79 μV/K, while it gave another, Fe₂VAl, a false gap of about 1 eV. In later tests with the DFT code on ScAs and WSi₂, whose bands overlap by over 1 eV, it had the right signs, and missed their small coefficients by up to 7 μV/K. Our only test on a doped crystal whose bands overlap by over 0.1 eV in r²SCAN was Cu₃SbSe₄, which is really a semiconductor, and there it missed measured coefficients by up to 370 μV/K."}, "notes": ["Each mass is that of one parabolic band with as many electrons and the same conductivity or Seebeck coefficient. Those are of the electrons alone, and count the undoped crystal's own among them.", "The values without an axis are for grains of all orientations side by side.", "While one sign of carrier conducts, the coefficient depends on how the relaxation time changes with energy, and not on its length. The second set of values has scattering in proportion to the density of states, which in doped crystals missed measurements by more, nearly always falling short, and sometimes had the wrong sign. Among undoped semimetals it had the measured sign in CoSi, NbP, NbAs, TaAs and ScAs, but on r²SCAN's bands not in Fe₂VAl.", "Doping only moves the Fermi level in the static crystal's bands, which is crude at 10²¹ per cm³. Phonon drag and polarons are left out, and whether the crystal can be so doped or so heated isn't calculated."], "caution": "Some of these results are doubtful; see the notes after them.", "structure": {"cell": {"a": 4.2, "c": 10.794}, "sites": [["Sr", "2a", 0, 0, 0], ["Ir", "4d", 0, 0.5, 0.25], ["Ge", "4e", 0, 0, 0.3687]], "relaxed_in": "r²SCAN", "starting_structure": "a calculated one from the Materials Project"}, "values": {"net_doping_per_cm3": [1e+18, 1e+19, 1e+20, 1e+21], "seebeck_coefficient_microvolt_per_K": {"300 K": [-1, -1, -1, 0], "600 K": [-1, -1, -1, -1], "900 K": [-2, -2, -2, -2]}, "seebeck_coefficient_with_scattering_by_density_of_states_microvolt_per_K": {"300 K": [0, 0, 0, 1], "600 K": [0, 0, 0, 2], "900 K": [-1, -1, -1, 3]}, "seebeck_coefficient_by_axis_microvolt_per_K": {"a": {"300 K": [-1, -1, -1, -1], "600 K": [-2, -2, -2, -2], "900 K": [-3, -3, -3, -2]}, "c": {"300 K": [0, 0, 0, 0], "600 K": [0, 0, 0, -1], "900 K": [-1, -1, -1, -2]}}, "conductivity_over_relaxation_time_1e18_per_ohm_m_s": {"300 K": [380, 380, 380, 380], "600 K": [380, 380, 380, 380], "900 K": [380, 380, 380, 380]}, "conductivity_over_relaxation_time_by_axis_1e18_per_ohm_m_s": {"a": {"300 K": [290, 290, 290, 290], "600 K": [290, 290, 290, 290], "900 K": [290, 290, 290, 290]}, "c": {"300 K": [560, 560, 560, 560], "600 K": [560, 560, 560, 560], "900 K": [560, 560, 560, 560]}}, "undoped_seebeck_coefficient_microvolt_per_K": {"300 K": -1, "600 K": -1, "900 K": -2}, "undoped_seebeck_coefficient_with_scattering_by_density_of_states_microvolt_per_K": {"300 K": 0, "600 K": 0, "900 K": -1}, "undoped_seebeck_coefficient_by_axis_microvolt_per_K": {"a": {"300 K": -1, "600 K": -2, "900 K": -3}, "c": {"300 K": 0, "600 K": 0, "900 K": -1}}, "undoped_conductivity_over_relaxation_time_1e18_per_ohm_m_s": {"300 K": 380, "600 K": 380, "900 K": 380}, "undoped_conductivity_over_relaxation_time_by_axis_1e18_per_ohm_m_s": {"a": {"300 K": 290, "600 K": 290, "900 K": 290}, "c": {"300 K": 560, "600 K": 560, "900 K": 560}}, "undoped_carriers_of_each_sign_per_cm3": {"300 K": 3.8e+21, "600 K": 3.8e+21, "900 K": 3.9e+21}, "fermi_level_above_the_conduction_band_bottom_eV": {"300 K": [1.24, 1.24, 1.25, 1.33], "600 K": [1.24, 1.24, 1.25, 1.33], "900 K": [1.24, 1.24, 1.25, 1.33]}, "conductivity_mass_in_electron_masses": {"300 K": [0.73, 0.73, 0.73, 0.76], "600 K": [0.73, 0.73, 0.73, 0.76], "900 K": [0.73, 0.73, 0.74, 0.76]}, "seebeck_mass_in_electron_masses": {"300 K": [0.57, 0.57, 0.57, 0.62], "600 K": [0.59, 0.59, 0.59, 0.64], "900 K": [0.61, 0.61, 0.61, 0.66]}, "highest_power_factor_over_relaxation_time_1e10_W_per_m_K2_s": {"300 K": 0.012, "600 K": 0.055, "900 K": 0.14}, "doping_at_that_power_factor_per_cm3": {"300 K": 1e+17, "600 K": 1e+17, "900 K": 1e+21}, "seebeck_coefficient_at_that_power_factor_microvolt_per_K": {"300 K": -1, "600 K": -1, "900 K": -2}, "overlap_of_these_bands_eV": 2.49}, "ground_state": {"method": "r²SCAN", "program": "dft", "energy_above_hull_meV_per_atom": 0, "magnetic_order": "none"}, "notes_on_the_results": {"notes": ["The bands are r²SCAN's, corrected by a fit to HSE06's own levels at 45 k-points. Near the edges the fit misses a point that is left out of it by about 8 meV, on average.", "The bands have an overlap of 2.49 eV, against an overlap of 2.19 eV in r²SCAN with spin–orbit coupling. A narrow gap or an overlap can change much with the method, and these results with it.", "Within 0.3 eV of their bottom, the conduction bands have minima at the zone-boundary point k = (0.5, 0.5, 0.5) (2 valleys). Here k is in the reciprocal axes of the conventional cell. Valleys with a barrier of under 15 meV between them count as one.", "BoltzTraP2 interpolated the bands from 786 k-points that symmetry leaves distinct, and misses further points in and around the overlap by about 6 meV.", "If the real crystal has a gap, even HSE06 may leave it too narrow or closed, since the structure was relaxed without one, which can move the bonds that set it.", "The undoped crystal's own electrons and holes change the coefficient by 10 μV/K or more up to 10²¹ per cm³ at 300 K, up to 10²¹ at 600 K and up to 10²¹ at 900 K, and the second set's often at heavier doping and lower temperature too. Those values hang on the overlap, and on giving electrons and holes the same relaxation time.", "The undoped values hang on the overlap, and the coefficient above all on the assumption that electrons and holes have the same relaxation time.", "The highest power factor is sought among the dopings of 10¹⁷ to 10²¹ per cm³ that give the coefficient the carriers' own sign, and leave the Fermi level within 0.5 eV of the overlap. At 300, 600 and 900 K it is still rising at one of those limits. At 300, 600 and 900 K its coefficient is under 100 μV/K in size, so the carriers' own conduction of heat would leave a poor thermoelectric."]}, "run_times": {"this_property": ["r²SCAN+SOC single point with band energies, 10 runs (5 atoms, 576 k-points): from 9 s (bands at 48 k-points) to 18 s (bands at 125 k-points) on 16 vCPUs (AMD EPYC), summing to 2.3 min.", "Gaussian-process model of a hybrid's correction to the bands, 3 runs: 1 to 2 s each on 4 vCPUs (AMD EPYC), summing to 4 s.", "HSE06+SOC single point with band energies, 2 runs (5 atoms, 75 k-points, light settings): 3.7 min (bands at 15 k-points) and 4.5 min (bands at 18 k-points) on 16 vCPUs (AMD EPYC).", "BoltzTraP2, band interpolation and Boltzmann transport (5 atoms, 9 bands, 786 irreducible k-points): 33 s on 4 vCPUs (AMD EPYC).", "BoltzTraP2, band interpolation and search for valleys (5 atoms, 9 bands, 786 irreducible k-points): 25 s on 4 vCPUs (AMD EPYC).", "Together these used 2.9 vCPU-hours."]}}